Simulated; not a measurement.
{"formula": "C8H11ClCuN2O3S", "space_group": "P-1", "property": "refractive index and optical absorption", "method": {"name": "r²SCAN+rVV10 by independent particles, moved to HSE06's gap, without excitons, local fields, phonons or spin–orbit coupling", "program": "dft", "known_error": "We have no test on magnets, and in our tests on 54 other crystals with direct gaps over 1.2 eV, it missed the refractive index measured below the gap by 3% on average."}, "notes": ["The onsets share the error of HSE06's gap. In our tests on nine magnetic oxides of copper, HSE06's gap was always wider than the measured one, by 1.4 eV on average.", "The remaining notes are on the crystal's structure and ground state.", "r²SCAN binds monovalent Cu in oxides too weakly against divalent Cu and the metal, by about 0.1 eV for each Cu atom in our test against measurement. So it makes Cu₂O unstable against CuO and Cu, though the real one is stable. r²SCAN binds monovalent Cu in halides too weakly against divalent Cu and the metal, by 0.3 to 0.5 eV for each Cu atom in our tests against measurement. So it makes the real CuCl, CuBr and CuI unstable, and halides with less Cu too stable.", "Without a U, the gap in r²SCAN+rVV10 of a compound with moments on an open d shell can be several times too narrow.", "r²SCAN+rVV10 can choose the wrong magnetic order, or give one to a crystal that really has none."], "caution": "Some of these results are doubtful; see the notes after them.", "structure": {"cell": {"a": 8.115, "b": 8.168, "c": 9.021, "alpha": 105.26, "beta": 97.87, "gamma": 112.21}, "sites": [["N", "2i", 0.1263, 0.2183, 0.315], ["N", "2i", 0.1359, 0.6857, 0.7705], ["H", "2i", 0.006, 0.2479, 0.6594], ["H", "2i", 0.0418, 0.5474, 0.7311], ["H", "2i", 0.1811, 0.6693, 0.5402], ["H", "2i", 0.1866, 0.4648, 0.9259], ["H", "2i", 0.2619, 0.8972, 0.6799], ["H", "2i", 0.3034, 0.2305, 0.7373], ["H", "2i", 0.3504, 0.182, 0.2607], ["H", "2i", 0.3738, 0.641, 0.7616], ["H", "2i", 0.41, 0.8543, 0.9037], ["H", "2i", 0.4281, 0.5988, 0.012], ["H", "2i", 0.4809, 0.1962, 0.5342], ["Cu", "2i", 0.0105, 0.2079, 0.102], ["C", "2i", 0.0295, 0.2363, 0.4231], ["C", "2i", 0.0898, 0.2405, 0.5762], ["C", "2i", 0.1477, 0.7557, 0.636], ["C", "2i", 0.2552, 0.2288, 0.6185], ["C", "2i", 0.2836, 0.2032, 0.3548], ["C", "2i", 0.299, 0.6067, 0.9724], ["C", "2i", 0.3161, 0.7048, 0.8506], ["C", "2i", 0.3534, 0.2092, 0.506], ["O", "2i", 0.0932, 0.7579, 0.0933], ["O", "2i", 0.2195, 0.6093, 0.2441], ["O", "2i", 0.4249, 0.9078, 0.2237], ["S", "2i", 0.2608, 0.7311, 0.1478], ["Cl", "2i", 0.2211, 0.1465, 0.9816]], "relaxed_in": "r²SCAN+rVV10", "starting_structure": "a measured one from the Crystallography Open Database"}, "values": {"refractive_index_at_long_wavelengths": 1.7, "electronic_permittivity": 2.87, "refractive_index_at_589_nm": 1.72, "refractive_index_at_589_nm_by_polarisation": {"nearly perpendicular to the ac plane": 1.59, "at 22° from c": 1.77, "at 16° from a": 1.79}, "birefringence_at_long_wavelengths": 0.187, "birefringence_at_589_nm": 0.205, "abbe_number": 43, "onset_of_direct_absorption_at_1_per_μm_eV": 4.23, "onset_above_band_gap_eV": 0.52, "onset_of_direct_absorption_at_10_per_μm_eV": 4.95, "direct_absorption_at_589_nm_per_μm": 0, "efficiency_of_an_ideal_solar_cell_0.5_μm_thick_by_direct_absorption_percent": 0.0}, "ground_state": {"method": "r²SCAN+rVV10", "program": "dft", "energy_above_hull_meV_per_atom": 224, "magnetic_order": "ferromagnetic", "kind_of_order_is_decided_in_this_method": false}, "notes_on_the_results": {"notes": ["Every transition is moved up by 2.26 eV, which makes the least direct gap 3.83 eV, as in HSE06. The band gap in HSE06 is 3.71 eV, and without a phonon or the flip of a spin nothing is absorbed between the two.", "The transition across r²SCAN+rVV10's least direct gap, at Γ, is forbidden or nearly so: its Kane energy 2|p|²/m is under 0.01 eV. No transition at that point up to 3.0 eV higher has a mean Kane energy of 1 eV.", "Direct absorption that is under 1 per μm, but can still matter in a thick piece, begins at the least direct gap of 3.83 eV.", "Some polarisation reaches 1 per μm at 4.21 eV, but from 4.31 to 4.76 eV none does, and only at 5.48 eV do they all. The first polarisation lies at 31° from b and the last at 37° from b, 45° apart. In between, the strongest absorption falls back to 0.00 per μm, at 4.45 eV.", "Up to 11 eV, the mean ε₂, smoothed by 0.1 eV, has 6 peaks, of which the lowest in energy and the most prominent are 0.46 at 5.0 eV, 3.0 at 6.9 eV, 2.8 at 7.5 eV and 1.6 at 8.1 eV.", "The shift exceeds the gap that it corrects, so the strength of the absorption near the edge is uncertain. Where that absorption is strong, the index is uncertain too, even at long wavelengths. In a magnet one shift for all transitions is crude, and those within an ion's own shell, which colour many such crystals, are missing. Local fields, which are strong in a molecule or a molecular ion, would lower the index most along its bonds, and can halve the birefringence, though they hardly changed a carbonate's.", "A weaker band lies below the main absorption, and the onset at 1 per μm may be either's.", "The remaining notes are on the crystal's structure and ground state.", "Its volume ends 5% smaller than in the measured structure from which it began. The calculation leaves out thermal and zero-point expansion.", "The magnetic order is undecided, since the lowest states are too close to rank with confidence."]}, "run_times": {"this_property": ["HSE06 single point with band energies (54 atoms, 18 k-points, bands at 7 k-points, spin-polarised): 2.5 min on 32 vCPUs (Intel Xeon).", "r²SCAN+rVV10 single point with independent-particle optics (54 atoms, 80 k-points, 231 bands, k·p interpolation between the k-points, spin-polarised): 1.9 min on 16 vCPUs (AMD EPYC).", "r²SCAN+rVV10 single point with independent-particle optics (54 atoms, 80 k-points, 1 k-point for the optics, 70 empty bands, spin-polarised): 68 s on 16 vCPUs (AMD EPYC).", "Together these used 2.1 vCPU-hours."]}}